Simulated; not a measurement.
{"film": "amorphous InGaZnO₄ of low density (5.24 g/cm³)", "defect": "two H in an oxygen vacancy", "method": "Plane-wave PAW DFT in VASP 6.6.1, with the potentials In_d, Ga_d_GW, Zn, O and H, at 450 eV, in a periodic amorphous cell of about 72 metal atoms, made self-consistent at the one k-point (¼, ¼, ¼). Each run begins with a rough one in PBEsol, which in a charged cell gives a BRMIX warning, as it starts from neutral atoms. Every run is a single point at a structure that r²SCAN relaxed in our DFT code, in a cell that a learned potential had quenched. A defect's structure is a minimum from a search about one site. It needn't be the lowest there, nor its charge the stable one. The cell has one defect for about 100 O, and a uniform background cancels any charge. Its O are matched to the perfect film's by the least movement, which also names any vacant site, and a distance from the defect is from the nearest of that site and its H. r²SCAN and LAK are meta-GGAs, and HSE06 is a screened hybrid. A shift is a core electron's binding energy, as XPS sees it, less its element's mean in the perfect cell. An initial-state shift has no hole, and is that of the depth of r²SCAN's 1s level, for the metals too. A shift with the hole comes from the cost in total energy of taking an electron from one atom's O 1s, In 3d, Ga 2p or Zn 2p shell and out of the cell, while the valence electrons relax, without spin, and the atoms and the other core electrons are held. That cost less the 1s level's depth is set against its mean over eight O, or two atoms of that metal, drawn at random from the perfect cell, and the difference is added to the initial-state shift. A defect's cell is aligned with the perfect one on the levels of the half of the atoms that lie furthest from the defect. The atoms described are any hydroxyl's O, the nearest metal to any H on metal and, where electrons are trapped, the nearby metal or pair of metals whose spheres gain most s electrons in r²SCAN. Beside an H, those must also match the metals that hold the electrons in our DFT code. If that leaves no O or no metal, the most changed one is added, which is that within 4 Å whose 1s level the defect moves most, up or down. In, Ga and Zn count as bonded to O within 2.65, 2.35 and 2.5 Å, and to H within 2.45, 2.2 and 2.25, and H to O within 1.3.", "film's_making": "The film is modelled by 8 cubic, periodic and stoichiometric cells of 168 atoms, with no surface and no hydrogen of their own. A learned potential cooled each from a melt, at 10 K/ps from 1,900 to 700 K, in a swollen box that it then released, which left it less dense, with wider voids. r²SCAN relaxed the cells to zero pressure, though a cube keeps a shear stress of about 1 GPa, and aged them: it put a vacancy (neutral, and +2) or a proton at each O, or a hydride beside each metal atom, relaxed, undid that and relaxed again, and kept any form that was over 0.04 eV lower with no O–O or metal–metal bond. A wider search can still find lower ones. A sputtered or ALD film isn't made so, and its structure may differ.", "known_errors": "An initial-state shift can have the wrong sign beside a defect: in our first 450 or so defects, r²SCAN's hole added 0.4 to 1.0 eV at a hydroxyl, and took 0.3 to 1.0 eV from a metal with trapped electrons, 0.2 ± 0.1 from a hydride's metal and 0.1 ± 0.2 from an O beside a vacancy. Beside a charged defect that was alone, with no free carriers, the shifts would be roughly 0.2 eV higher for each positive charge and lower for each negative one, which can be 100% of them, and that isn't added. The few drawn atoms leave the zero of the shifts with a hole unsure by about 0.04 eV, or 8% of a shift of 0.5 eV. In five defects' cells, a cutoff of 600 eV or four k-points moved r²SCAN's shifts by at most 0.01 eV, or 2% of their mean size. Between gases, such shifts were within about 5% of those of PySCF with all electrons, though each metal had only two or three gases. No larger cell was tried, and no second code has repeated a film.", "lab_check": "Against hydroxyls' measured O 1s shifts in eight crystalline hydroxides and oxyhydroxides, r²SCAN's were 14% (0.16 eV) off on average, mostly too small, which passes our bar of 25%. LAK's and HSE06's were 12% off. In amorphous InGaZnO₄, ZnGa₂O₄ and ZnAl₂O₄, seven separations of O 1s from a metal's line, less the same in that metal's own oxide, were 92% (0.23 eV) off in r²SCAN, which misses that bar, though the sources themselves scatter by 0.1 to 0.3 eV. The shifts of metal–metal bonds in GaSe and InSe had the right sign and were 33% too small, but are too few for a test. No shift at a vacancy or a hydride was checked.", "series": "XPS shifts: pairs of H in oxygen vacancies in amorphous InGaZnO₄ of low density (5.24 g/cm³)", "cell": {"name": "cell 1, site 110, from a later search", "atoms_with_no_defect": "In24 Ga24 Zn24 O96", "side_Å": 13.43, "film's_density_g/cm³": 5.24}, "charge": "0", "hydrogen_is": "two H on metals", "metals_about_the_vacant_site_in_the_perfect_film": "InGaZn", "atoms_within_4_Å_of_the_defect_or_described_below,_by_their_numbers_in_this_cell,_xyz_in_Å": "the vacant site: 0.00 0.29 0.05; H 167: 0.00 0.00 0.00; H 168: 1.13 1.74 -3.34; Ga 29: 0.97 -0.52 1.22; Zn 69: 2.75 2.06 -3.84; Zn 63: -1.06 -0.79 -1.25; In 21: -0.37 1.35 -4.33; O 107: 0.10 1.24 2.43; In 14: 0.06 2.75 0.98; O 149: 2.02 -1.89 0.43; O 143: -2.80 -0.39 -0.43; O 118: 0.26 4.33 -4.28; O 142: 0.11 -2.25 -1.82; O 164: 3.25 3.63 -2.74; O 126: 2.45 0.62 1.63; O 120: -1.42 2.83 -0.37; O 147: -1.24 0.00 -2.99; O 138: 0.21 -1.46 2.57; O 82: 3.79 0.48 -3.89; Zn 71: -2.74 1.56 0.25; O 112: 2.75 2.88 -5.63; O 125: 0.24 -0.47 -5.31; O 100: 1.75 3.13 -0.19; O 123: -0.60 2.38 -6.13; Ga 28: 1.65 4.34 -5.48; O 72: -2.70 0.94 2.07; Zn 66: 2.09 4.52 -1.53; Ga 34: 1.71 -2.83 -1.11; O 134: -2.22 2.63 -3.97; In 16: -1.25 -0.21 3.41; In 2: 3.44 1.82 0.12; In 12: -0.01 -2.01 -3.92; Ga 31: 1.76 1.84 3.24; O 155: 3.87 0.10 -0.88", "about_this_form": ["The film doesn't go back once this defect is undone, so its changes include a lasting rearrangement."], "atoms": [{"line": "O 1s of atom 100", "is": "the most changed O within 4 Å", "neighbours_(and_how_many_O_each_metal_has)": "Zn at 1.96 Å (4 O), In at 2.09 Å (4 O), In at 2.15 Å (5 O), Zn at 2.26 Å (4 O)", "from_the_defect_Å": 3.34, "in_the_perfect_film": "Zn at 2.01 Å (4 O), In at 2.03 Å (4 O), Zn at 2.05 Å (4 O), In at 2.25 Å (5 O)", "moved_from_there_Å": 0.42, "initial-state_shift_in_r²SCAN_eV": 0.51, "of_which_the_change_from_the_perfect_film_eV": 0.64, "shift_with_the_hole_eV": {"r²SCAN": 0.32, "LAK": 0.32, "HSE06": 0.38}}, {"line": "Ga 2p of atom 29", "is": "the nearest metal to an H on metal", "neighbours": "O at 1.82, 1.90, 1.91 and 2.31 Å; H at 1.64 Å; nearest metal In at 3.02 Å", "from_the_defect_Å": 1.64, "in_the_perfect_film": "O at 1.81, 1.82, 1.86 and 1.89 Å; nearest metal In at 2.90 Å", "moved_from_there_Å": 0.16, "initial-state_shift_in_r²SCAN_eV": 0.45, "of_which_the_change_from_the_perfect_film_eV": 0.69, "shift_with_the_hole_eV": {"r²SCAN": 0.27, "LAK": 0.3, "HSE06": 0.26}}, {"line": "Zn 2p of atom 69", "is": "the nearest metal to an H on metal", "neighbours": "O at 1.90, 1.97 and 1.98 Å; H at 1.72 Å; nearest metal Ga at 3.01 Å", "from_the_defect_Å": 1.72, "in_the_perfect_film": "O at 1.85, 1.89 and 1.91 Å; nearest metal Ga at 3.10 Å", "moved_from_there_Å": 0.48, "initial-state_shift_in_r²SCAN_eV": 0.18, "of_which_the_change_from_the_perfect_film_eV": -0.05, "shift_with_the_hole_eV": {"r²SCAN": -0.08, "LAK": -0.09, "HSE06": -0.11}}], "other_atoms_within_4_Å": {"columns": "the atom (and its neighbours), its distance from the defect in Å, its initial-state shift in r²SCAN, and the change in that from the perfect film, in eV", "rows": ["Zn 63 (3 O and 1 H, was 4 O) 1.82 0.59 0.82", "In 21 (4 O and 1 H, was 5 O) 1.84 0.10 0.38", "O 107 (In2Ga2, was In2Ga) 2.57 0.32 0.45", "In 14 (4 O) 2.64 1.08 1.00", "O 149 (InGa2) 2.80 0.06 -0.02", "O 143 (InZn3) 2.86 0.43 0.17", "O 118 (InGaZn) 2.89 -0.13 -0.04", "O 142 (InGaZn) 2.90 -0.03 0.14", "O 164 (GaZn2, was InZn2) 2.90 0.09 0.55", "O 126 (In2Ga2, was In2Ga) 2.93 0.48 0.56", "O 120 (In2Zn) 2.94 0.52 0.51", "O 147 (In2Zn2) 2.96 -0.39 -0.07", "O 138 (InGaZn) 2.97 -0.07 0.09", "O 82 (Ga2Zn) 2.99 -0.16 -0.11", "Zn 71 (4 O) 3.02 0.52 0.12", "O 112 (GaZn2) 3.03 -0.22 -0.34", "O 125 (In2Ga) 3.09 -0.41 0.02", "O 123 (In2Ga) 3.35 -0.23 0.09", "Ga 28 (4 O) 3.41 -0.12 0.04", "O 72 (In3Zn) 3.43 0.15 0.16", "Zn 66 (4 O) 3.45 0.35 0.41", "Ga 34 (4 O) 3.49 0.09 -0.03", "O 134 (In3Zn) 3.53 0.17 -0.08", "In 16 (6 O) 3.63 -0.01 0.21", "In 2 (5 O) 3.77 0.80 0.77", "In 12 (5 O) 3.96 -0.32 0.01", "Ga 31 (5 O, was 4 O) 3.96 0.55 0.69", "O 155 (In2Ga) 3.97 0.04 0.27"]}, "initial-state_shifts_in_r²SCAN_of_the_cell's_95_O": {"mean_change_from_the_perfect_film_of_the_18_within_4_Å_eV": 0.17, "greatest_eV": {"here": 0.89, "at_the_same_sites_in_the_perfect_film": 0.74}, "number_over_+0.8_eV": {"here": 1, "at_the_same_sites_in_the_perfect_film": 0}}, "mean_seconds_for_one_hole_on_16_vCPUs,_with_the_last_two_starting_from_r²SCAN's_orbitals": {"the start in PBEsol": 290, "r²SCAN": 402, "LAK": 578, "HSE06": 2728}, "run_times": ["r²SCAN ground state, with core levels and field gradients, in VASP, 2 runs (168 to 169 atoms): 474 to 1,159 s each on 16 vCPUs (AMD EPYC, Intel Xeon).", "single points with a core hole in r²SCAN, then LAK, then HSE06, in VASP, 3 runs (169 atoms): 2,975 to 4,567 s each on 16 vCPUs (AMD EPYC, Intel Xeon).", "LAK ground state, with core levels and field gradients, in VASP (169 atoms): 1,783 s on 16 vCPUs (Intel Xeon).", "HSE06 ground state, with core levels and field gradients, in VASP (169 atoms): 3,238 s on 16 vCPUs (Intel Xeon)."]}